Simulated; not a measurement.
{"formula": "SrCl2·2H2O", "space_group": "C2/c", "property": "spin–orbit splittings at the band edges", "method": {"name": "r²SCAN with spin–orbit coupling", "program": "dft", "known_error": "In our tests on 11 semiconductors with no atom heavier than tellurium, r²SCAN's split-off energies were typically 5% under the measured ones (in Carrier and Wei, arXiv:cond-mat/0403409), while its gaps are usually too narrow, and its spin splittings have had only one test against measurement (Sakano et al., arXiv:1205.3005)."}, "notes": ["The bands, and so the gap, were made self-consistent with spin–orbit coupling, with no atom moved.", "The crystal has an inversion, which with time reversal keeps every level twofold, so no band's spins are split.", "The remaining notes are on the crystal's structure and ground state.", "The gap in r²SCAN+rVV10 is typically 20 to 30% too narrow, by our tests."], "values": {"r²SCAN_gap_without_the_coupling_eV": 5.97, "r²SCAN_gap_with_the_coupling_eV": 5.96, "valence_top_at": "Γ", "conduction_bottom_at": "Γ", "valence_spin_splitting_meV": 0, "valence_spin_splitting_coefficient_α_eV_Å": 0, "conduction_spin_splitting_meV": 0, "conduction_spin_splitting_coefficient_α_eV_Å": 0}, "structure": {"cell": {"a": 11.596, "b": 6.359, "c": 6.633, "beta": 106.23}, "sites": [["Sr", "4e", 0, 0.2391, 0.25], ["O", "8f", 0.1094, 0.0837, 0.9734], ["H", "8f", 0.1222, 0.1966, 0.8799], ["H", "8f", 0.1904, 0.0466, 0.057], ["Cl", "8f", 0.1477, 0.4068, 0.6564]], "relaxed_in": "r²SCAN+rVV10", "starting_structure": "a measured one, of the deuterated compound, from the Crystallography Open Database"}, "ground_state": {"method": "r²SCAN+rVV10", "program": "dft", "energy_above_hull_meV_per_atom": 0, "magnetic_order": "none"}, "notes_on_the_results": {"notes": ["Without the coupling, neither edge is a threefold level that lies clear of the other bands, so no split-off energy is given."]}, "run_times": {"this_property": ["r²SCAN single point (18 atoms, 48 k-points): 7 s on 4 vCPUs (AMD EPYC).", "r²SCAN single point (18 atoms, 180 k-points): 5 s on 16 vCPUs (AMD EPYC).", "r²SCAN single point with band energies (18 atoms, 48 k-points, bands at 92 k-points): 8 s on 16 vCPUs (AMD EPYC).", "r²SCAN single point with band energies (18 atoms, 48 k-points, bands at 5 k-points): 7 s on 4 vCPUs (AMD EPYC).", "r²SCAN+SOC single point with band energies (18 atoms, 48 k-points, with a search for the band edges over many further k-points): 9 s on 16 vCPUs (AMD EPYC).", "Together these used 6.8 vCPU-minutes."]}}